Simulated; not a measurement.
{"formula": "SrPtTeO6", "space_group": "P312", "property": "electronic permittivity and Born charges", "method": {"name": "HSE06 perturbation theory, with the ions held, on the structure from r²SCAN", "program": "dft", "known_error": "In our tests of HSE06 on 19 crystals without moments, the electronic permittivity was typically 2% from the measured one, and at worst 35% too low."}, "notes": ["The indices and the reflectance, at normal incidence, hold well below the gap and above the vibrations, and the polarisability is by Clausius and Mossotti's relation. A single permittivity is a mean over directions, and the single index and the reflectance follow from the mean electronic permittivity. The principal indices are listed lowest first, and the birefringence is their spread.", "Tensors have x along a and y in the plane of a and b, and a Born tensor is that of the atom at its site's listed position, with a row for each direction of the field.", "The structure's stability wasn't tested in HSE06.", "The values leave out spin–orbit coupling.", "The remaining notes are on the crystal's structure and ground state.", "In our tests on compounds of Rh, Ir, Pd, Pt or Au with oxygen or a halogen, the gap in r²SCAN was typically 30 to 50% narrower than HSE06's, which may itself be too wide."], "structure": {"cell": {"a": 5.232, "c": 5.404}, "sites": [["Sr", "1a", 0, 0, 0], ["Pt", "1d", "1/3", "2/3", 0.5], ["Te", "1f", "2/3", "1/3", 0.5], ["O", "6l", 0.3734, 0.01, 0.6998]], "relaxed_in": "r²SCAN", "starting_structure": "a calculated one, made by putting other elements into a structure from the Materials Project or the Crystallography Open Database and relaxing it with the learned potential PET-OMat"}, "values": {"electronic_permittivity": 3.81, "refractive_index": 1.95, "principal_refractive_indices": [1.71, 2.062, 2.062], "birefringence": 0.352, "reflectance_below_the_gap": 0.104, "electronic_polarisability_Å3_per_formula_unit": 14.8, "electronic_permittivity_tensor": [[4.25, 0, 0], [0, 4.25, 0], [0, 0, 2.92]], "born_charges_e": [{"site": "Sr", "mean": 2.79, "tensor": [[2.47, 0, 0], [0, 2.47, 0], [0, 0, 3.42]]}, {"site": "Pt", "mean": 2.66, "tensor": [[3.29, 0, 0], [0, 3.29, 0], [0, 0, 1.4]]}, {"site": "Te", "mean": 4.76, "tensor": [[5.87, 0, 0], [0, 5.87, 0], [0, 0, 2.54]]}, {"site": "O", "mean": -1.7, "tensor": [[-1.37, 0.53, 0.48], [0.08, -2.5, -0.21], [0.48, -0.12, -1.23]]}]}, "ground_state": {"method": "r²SCAN", "program": "dft", "energy_above_hull_meV_per_atom": 0, "magnetic_order": "none"}, "run_times": {"this_property": ["HSE06 single point (9 atoms, 4×4×4 k-mesh): 16 s on 16 vCPUs (AMD EPYC).", "HSE06 DFPT permittivity and Born charges with their ground state (9 atoms, 4×4×4 k-mesh, further k-points of its own for the field's response): 46 s on 16 vCPUs (AMD EPYC).", "Together these used 17 vCPU-minutes."]}}